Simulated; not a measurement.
{"formula": "CsNaFeO3", "space_group": "Cmcm", "property": "band gap", "method": {"name": "HSE06, without phonons or spin–orbit coupling", "program": "dft", "known_error": "In our tests on 44 magnetic insulators of 3d metals, HSE06 missed the measured gap, mostly an edge of absorption, by 0.7 eV on average, and was usually too wide."}, "notes": ["Whether the gap is direct is judged in the zone of the magnetic cell, which is twice as large as the crystal's primitive cell and folds its bands.", "HSE06 can hold up moments and open a false gap in a compound that is really a metal, as many with one d electron or a mixed valence are.", "The remaining notes are on the crystal's structure and ground state.", "r²SCAN+U can choose the wrong magnetic order, or give one to a crystal that really has none."], "caution": "The crystal's structure or ground state is in some doubt; see the notes after the results.", "values": {"band_gap_eV": 1.58, "gap_type": "direct", "least_direct_gap_eV": 1.58, "sizes_of_the_largest_moments_within_atomic_spheres_μB": {"Fe": 3.12, "O": 0.41}}, "structure": {"cell": {"a": 5.913, "b": 11.185, "c": 5.54}, "sites": [["Cs", "4c", 0, 0.2339, 0.25], ["Na", "4c", 0, 0.9167, 0.25], ["Fe", "4c", 0, 0.542, 0.25], ["O", "4c", 0, 0.7042, 0.25], ["O", "8e", 0.2919, 0, 0]], "relaxed_in": "r²SCAN+U (U = 2.5 eV on Fe)", "starting_structure": "a calculated one from the Alexandria database"}, "ground_state": {"method": "r²SCAN+U", "program": "dft", "energy_above_hull_meV_per_atom": 59, "band_gap_eV": 0.37, "magnetic_order": "antiferromagnetic"}, "notes_on_the_results": {"notes": ["The remaining notes are on the crystal's structure and ground state.", "Against the structure on which the magnetic orders were first compared, the lowest one's relaxation strains the crystal by up to 1.1% and shifts atoms by up to 0.05 Å."]}, "run_times": {"this_property": ["HSE06 single point with band energies (24 atoms, 24 k-points, bands at 9 k-points, spin-polarised): 2.1 min on 16 vCPUs (Intel Xeon)."]}}